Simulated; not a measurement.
{"formula": "Pd3Au", "space_group": "Imm2", "property": "magnetic ground state among collinear orders", "method": {"name": "r²SCAN", "program": "dft", "known_error": "On metals with no moment on V to Ni or in an f shell in our tests, it told rightly whether a magnet has a net moment or is an antiferromagnet in 4 of 7, gave moments to 7 of 18 that have no magnetic order, and made weak magnets' moments several times too large. Its competing phases and elements may have used any of our builds. Put on one zero, their energies agreed within 0.13 meV per atom in nine of ten, but about one magnetic run in fifty ended in another state."}, "notes": ["The moments are spins alone, and a site's is that within a sphere whose radius is about 0.4 of its atom's shortest bond.", "A label such as Pd1 counts that element's sites, in the structure's order.", "The values with spin–orbit coupling rest on a further run, with no atom moved and the spins started along c. All the others leave it out."], "caution": "Some of these results are doubtful; see the notes after them.", "structure": {"cell": {"a": 2.788, "b": 9.291, "c": 4.831}, "sites": [["Pd", "2a", 0, 0, 0], ["Pd", "4d", 0, 0.2515, 0.3297], ["Au", "2b", 0, 0.5, 0.9988]], "relaxed_in": "r²SCAN", "starting_structure": "a calculated one from the Alexandria database"}, "values": {"magnetic_order": "ferromagnetic", "kind_of_order_is_decided_in_this_method": true, "net_moment_μB_per_formula_unit": 0.87, "magnetisation_T": 0.16, "site_moments_μB": {"Pd1": 0.27, "Pd2": 0.31}, "spin_polarisation_at_fermi_level_percent": -65, "with_spin_orbit": {"sizes_of_spin_moments_μB": {"Pd": 0.26}, "net_spin_moment_μB_per_formula_unit": 0.76}, "without_it_on_the_same_k_points": {"sizes_of_spin_moments_μB": {"Pd": 0.29}, "net_spin_moment_μB_per_formula_unit": 0.86}, "list_of_orders": [{"order": "parallel spins", "energy_meV_per_magnetic_atom": 0}, {"order": "no moments", "energy_meV_per_magnetic_atom": 7.8}]}, "ground_state": {"method": "r²SCAN", "program": "dft", "energy_above_hull_meV_per_atom": 42}, "notes_on_the_results": {"notes": ["By their coarse meshes of k-points, the list's energies can be several meV off.", "The polarisation is averaged over about 0.1 eV, and is negative since it favours the minority spin.", "Another structure of this formula, one built by analogy with a form of Pd₃Cu, in space group I4/mmm, lies 42 meV per atom below the crystal.", "DFT often gives a metal weak moments that the real one lacks, so this one's may not be real.", "This is the lowest state found from ten collinear starts. The list's distances and energies, per Pd, are from rougher runs with fewer k-points, on the structure relaxed from parallel spins. With the two compared states relaxed and with the full k-points, the best other state lies 6.5 meV per Pd higher."]}}